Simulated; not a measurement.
{"formula": "Ag2Nb4O11", "space_group": "Cc", "property": "spin–orbit splittings at the band edges", "method": {"name": "r²SCAN with spin–orbit coupling", "program": "dft", "known_error": "In our tests on 11 semiconductors with no atom heavier than tellurium, r²SCAN's split-off energies were typically 5% under the measured ones (in Carrier and Wei, arXiv:cond-mat/0403409), while its gaps are usually too narrow, and its spin splittings have had only one test against measurement (Sakano et al., arXiv:1205.3005)."}, "notes": ["The bands, and so the gap, were made self-consistent with spin–orbit coupling, with no atom moved.", "Coordinates of k are in the reciprocal axes of the conventional cell.", "The remaining notes are on the crystal's structure and ground state.", "r²SCAN puts Cu's and Ag's filled d levels too high, so such a compound's gap is typically 0.8 to 1.5 eV too narrow, and can close."], "values": {"r²SCAN_gap_without_the_coupling_eV": 2.53, "r²SCAN_gap_with_the_coupling_eV": 2.48, "valence_top_at": "near k = (0.5, 0, −0.08)", "conduction_bottom_at": "near k = (0.92, 0, −0.17)", "valence_spin_splitting_meV": 8, "conduction_spin_splitting_meV": 7, "conduction_spin_splitting_coefficient_α_eV_Å": 0.09}, "measured": ["Measured on Ag2Nb4O11 (R3c): band gap 3.1 eV."], "structure": {"cell": {"a": 11.048, "b": 6.106, "c": 12.822, "beta": 105.65}, "sites": [["Ag", "4a", 0, 0.2367, 0], ["Ag", "4a", 0.1588, 0.261, 0.4807], ["Nb", "4a", 0.0746, 0.3765, 0.7466], ["Nb", "4a", 0.2464, 0.0732, 0.2343], ["Nb", "4a", 0.3349, 0.2384, 0.9938], ["Nb", "4a", 0.3915, 0.4244, 0.7357], ["O", "4a", -0.0094, 0.3656, 0.5728], ["O", "4a", 0.0692, 0.019, 0.7362], ["O", "4a", 0.1474, 0.3645, 0.8943], ["O", "4a", 0.1831, 0.3617, 0.231], ["O", "4a", 0.2315, 0.087, 0.0744], ["O", "4a", 0.2259, 0.2558, 0.7044], ["O", "4a", 0.3022, 0.0071, 0.3871], ["O", "4a", 0.3385, 0.4896, 0.5774], ["O", "4a", 0.4087, 0.2452, 0.2587], ["O", "4a", 0.3999, 0.4142, 0.8885], ["O", "4a", 0.4534, 0.1353, 0.7358]], "relaxed_in": "r²SCAN", "starting_structure": "a measured one from the Crystallography Open Database"}, "ground_state": {"method": "r²SCAN", "program": "dft", "energy_above_hull_meV_per_atom": 4, "magnetic_order": "none"}, "notes_on_the_results": {"notes": ["Without the coupling, neither edge is a threefold level that lies clear of the other bands, so no split-off energy is given.", "Spins at the valence edge: the band's two branches lie 8.5 meV apart. The edge is a valley away from the k-points at which time reversal makes them meet, so it has no linear coefficient. Of such points the band comes nearest to the edge at the zone-boundary point k = (1, 0, 0), 26 meV lower, near which its branches part by 2αk, with α of 0.06 eV Å along [0 1 0], under 0.05 along [1 0 0], and next to nothing at right angles to both.", "Spins at the conduction edge: the band's two branches lie 7.0 meV apart. The edge lies 0.109 Å⁻¹ from the zone-boundary point k = (1, 0, 0), where time reversal makes them meet, and 3.3 meV lower than the band there. Near that point they part by 2αk, with a linear coefficient α of 0.09 eV Å along [2 0 −3] and next to nothing across it. The edge was found in a direction in which α is under 0.05 eV Å. The spins keep mostly to one axis, along [0 1 0]. Their component along it makes up 99% of their squared length, with each direction of k weighted by its splitting squared. Rashba's pattern makes up 56% of the spins' squared length, with the same weights."]}, "run_times": {"this_property": ["r²SCAN+SOC single point with band energies (34 atoms, 24 k-points, with a search for the band edges over many further k-points): 2.5 min on 16 vCPUs (AMD EPYC)."]}}